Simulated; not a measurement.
{"series": "Rh(CH3)(CO)2* → Rh(CO)2* + CH3*, on the clean faces of conductors", "what_changes": "the face", "about": "These values are gathered from the members' own records, and the series may have further members that aren't given here. A pair of members is compared in the methods that have both. The methods disagree on it if two put it in opposite orders, each by more than any stated margin, and it's otherwise too close to tell if one is within that margin. Signs are counted likewise. A percentage is null where the mean size is within the margin. Agreement between methods doesn't show that they're right.", "quantities": [{"quantity": "the reaction's energy, in eV", "methods_and_checks": ["Plane-wave PAW DFT. rev-vdW-DF2 made the structures and vibrations, from starts that learned potentials proposed, and r²SCAN+rVV10, optB88-vdW and RPBE are single points on those structures. optB88-vdW is close kin to rev-vdW-DF2, so their agreement shows little, and RPBE has no dispersion, so it binds large fragments too weakly. A star marks what is adsorbed. Each fragment is alone in its cell on a clean face, where a film that grows is crowded and rough. Energies are electronic, with no zero-point energy unless they say so. Against 9 binding energies of H, O and small molecules on Ru, Rh and Ir, derived from measurements, the mean absolute error was 0.33 eV (29% of the mean size) in rev-vdW-DF2, 0.49 (43%) in r²SCAN+rVV10, 0.33 (29%) in optB88-vdW and 0.29 (25%) in RPBE. In rev-vdW-DF2, all of them were too strong. RPBE's error is mostly that of NH₃ and two alkanes, which it binds too weakly or not at all. In rev-vdW-DF2, 7 differences between them of over 0.2 eV (0.61 on average) were 25% off, and 100% had the right sign. So rev-vdW-DF2 missed our pass mark (0.2 eV and 25%, with differences under 50% off and 85% right in sign). Trends between faces are barely tested. No measured case had a halogen, a precursor or a large ligand, or was on Mo or a compound. In all 26 whole reactions that were checked against tabulated enthalpies (of metal halides, carbonyls and RuO₄), all four methods put the way from the gaseous precursor to the film too far uphill, by a mean 1.6 to 1.9 eV a molecule (47% to 57% of the mean size). Their spread doesn't show this error, and how it's shared among the steps is unknown."], "members": [{"member": "Rh(100)", "rev-vdW-DF2": -0.19, "r²SCAN+rVV10": -0.2, "optB88-vdW": -0.2, "RPBE": -0.27}, {"member": "Rh(111)", "note": "Rh(CH3)(CO)2* has a ligand that touches its Rh only by another atom than the usual C, which is 2.64 Å away. Rh(CO)2* has a ligand that touches its Rh only by another atom than the usual C, which is 2.59 Å away.", "rev-vdW-DF2": -0.12, "r²SCAN+rVV10": -0.19, "optB88-vdW": 0.0, "RPBE": 0.12}, {"member": "Rh(211)", "rev-vdW-DF2": -0.29, "r²SCAN+rVV10": -0.3, "optB88-vdW": -0.26, "RPBE": -0.39}, {"member": "RhAl(110)", "rev-vdW-DF2": -0.38, "r²SCAN+rVV10": -0.52, "optB88-vdW": -0.32, "RPBE": -0.3}], "agreement": {"margin": 0.05, "all methods but RPBE": {"on_each_member's_sign": {"agree": 3, "disagree": 0, "too_close_to_tell": 1}, "on_each_pair's_order": {"agree": 5, "disagree": 0, "too_close_to_tell": 1}}, "all methods": {"on_each_member's_sign": {"agree": 3, "disagree": 1}, "on_each_pair's_order": {"agree": 3, "disagree": 1, "too_close_to_tell": 2}}, "r²SCAN+rVV10 against rev-vdW-DF2": {"on_each_member's_sign": {"agree": 4, "disagree": 0}, "on_each_pair's_order": {"agree": 5, "disagree": 0, "too_close_to_tell": 1}, "mean_difference": -0.0575, "mean_absolute_difference_as_percent_of_the_mean_size": 23.5, "mean_absolute_difference_in_changes_between_members_as_percent_of_their_mean_size": 51.1}, "optB88-vdW against rev-vdW-DF2": {"on_each_member's_sign": {"agree": 3, "disagree": 0, "too_close_to_tell": 1}, "on_each_pair's_order": {"agree": 6, "disagree": 0}, "mean_difference": 0.05, "mean_absolute_difference_as_percent_of_the_mean_size": 22.4, "mean_absolute_difference_in_changes_between_members_as_percent_of_their_mean_size": 47.7}, "RPBE against rev-vdW-DF2": {"on_each_member's_sign": {"agree": 3, "disagree": 1}, "on_each_pair's_order": {"agree": 4, "disagree": 1, "too_close_to_tell": 1}, "mean_difference": 0.035, "mean_absolute_difference_as_percent_of_the_mean_size": 51.0, "mean_absolute_difference_in_changes_between_members_as_percent_of_their_mean_size": 134.1}}}, {"quantity": "the barrier, as the rise from the reactants to the highest of them, the top and the products, in eV", "methods_and_checks": ["Plane-wave PAW DFT. rev-vdW-DF2 made the structures and vibrations, from starts that learned potentials proposed, and r²SCAN+rVV10, optB88-vdW and RPBE are single points on those structures. optB88-vdW is close kin to rev-vdW-DF2, so their agreement shows little, and RPBE has no dispersion, so it binds large fragments too weakly. A star marks what is adsorbed. Each fragment is alone in its cell on a clean face, where a film that grows is crowded and rough. Energies are electronic, with no zero-point energy unless they say so. Against 15 barriers of small molecules on Ru, Rh, Ir and NiAl, derived from measurements (three are those of functionals that match molecular beams, one of them RPBE), the mean absolute error was 0.41 eV (46% of the mean size) in rev-vdW-DF2, 0.50 (55%) in r²SCAN+rVV10, 0.35 (39%) in optB88-vdW and 0.16 (18%) in RPBE. On average rev-vdW-DF2 put the 7 from the gas 0.56 eV (77%) too low, the 5 splittings on the surface 0.29 eV (31%) too low and the 3 recombinations 0.28 eV (22%) too high. In rev-vdW-DF2, 29 differences between them of over 0.2 eV (0.87 on average) were 58% off, and 86% had the right sign. So rev-vdW-DF2 missed our pass mark (0.2 eV and 25%, with differences under 50% off and 85% right in sign). RPBE met it. Trends between faces are barely tested. No measured case had a halogen, a precursor or a large ligand, or was on Mo or a silicide. In all 26 whole reactions that were checked against tabulated enthalpies (of metal halides, carbonyls and RuO₄), all four methods put the way from the gaseous precursor to the film too far uphill, by a mean 1.6 to 1.9 eV a molecule (47% to 57% of the mean size). Their spread doesn't show this error, and how it's shared among the steps is unknown."], "members": [{"member": "Rh(100)", "rev-vdW-DF2": 0.05, "r²SCAN+rVV10": 0.04, "optB88-vdW": 0.03, "RPBE": 0.05}, {"member": "Rh(111)", "note": "Rh(CH3)(CO)2* has a ligand that touches its Rh only by another atom than the usual C, which is 2.64 Å away. Rh(CO)2* has a ligand that touches its Rh only by another atom than the usual C, which is 2.59 Å away.", "rev-vdW-DF2": 0.27, "r²SCAN+rVV10": 0.26, "optB88-vdW": 0.3, "RPBE": 0.44}, {"member": "Rh(211)", "rev-vdW-DF2": 0.04, "r²SCAN+rVV10": 0.04, "optB88-vdW": 0.03, "RPBE": 0.03}, {"member": "RhAl(110)", "rev-vdW-DF2": 0.47, "r²SCAN+rVV10": 0.41, "optB88-vdW": 0.52, "RPBE": 0.65}], "agreement": {"margin": 0.05, "all methods but RPBE": {"on_each_member's_sign": {"agree": 2, "disagree": 0, "too_close_to_tell": 2}, "on_each_pair's_order": {"agree": 5, "disagree": 0, "too_close_to_tell": 1}}, "all methods": {"on_each_member's_sign": {"agree": 2, "disagree": 0, "too_close_to_tell": 2}, "on_each_pair's_order": {"agree": 5, "disagree": 0, "too_close_to_tell": 1}}, "r²SCAN+rVV10 against rev-vdW-DF2": {"on_each_member's_sign": {"agree": 2, "disagree": 0, "too_close_to_tell": 2}, "on_each_pair's_order": {"agree": 5, "disagree": 0, "too_close_to_tell": 1}, "mean_difference": -0.02, "mean_absolute_difference_as_percent_of_the_mean_size": 9.6, "mean_absolute_difference_in_changes_between_members_as_percent_of_their_mean_size": 11.9}, "optB88-vdW against rev-vdW-DF2": {"on_each_member's_sign": {"agree": 2, "disagree": 0, "too_close_to_tell": 2}, "on_each_pair's_order": {"agree": 5, "disagree": 0, "too_close_to_tell": 1}, "mean_difference": 0.0125, "mean_absolute_difference_as_percent_of_the_mean_size": 13.3, "mean_absolute_difference_in_changes_between_members_as_percent_of_their_mean_size": 16.6}, "RPBE against rev-vdW-DF2": {"on_each_member's_sign": {"agree": 2, "disagree": 0, "too_close_to_tell": 2}, "on_each_pair's_order": {"agree": 5, "disagree": 0, "too_close_to_tell": 1}, "mean_difference": 0.085, "mean_absolute_difference_as_percent_of_the_mean_size": 43.4, "mean_absolute_difference_in_changes_between_members_as_percent_of_their_mean_size": 49.0}}}]}